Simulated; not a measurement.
{"formula": "RbAgSbCl6", "space_group": "P312", "property": "relaxed structure and formation energy", "method": {"name": "r²SCAN+rVV10", "program": "dft"}, "notes": ["A learned potential took the relaxation's first steps, and DFT finished it. No distortion of lower symmetry was looked for, except any that an order of spins or orbitals brings, so the crystal may be unstable against one.", "The values with spin–orbit coupling rest on a further run, with no atom moved and the spins started along c. All the others leave it out.", "The hull is built from a list of measured and predicted phases of these elements, in the same method. Most of those were relaxed by a learned potential and then loosely by DFT, which in a few left the potential's cell as it was.", "In our tests the cohesive energies of 22 transition metals missed by 0.4 eV per atom on average, and a compound carries its elements' errors in proportion.", "The formation energy is relative to bcc Rb, fcc Ag, rhombohedral Sb and Cl₂ molecules.", "Our list of phases has no other structure of this formula, so none was compared.", "Its gap is called direct or indirect in the zone of the magnetic cell, which is twice as large as the crystal's primitive cell and folds its bands.", "r²SCAN+rVV10 can choose the wrong magnetic order, or give one to a crystal that really has none."], "caution": "Some of these results are doubtful; see the notes after them.", "values": {"formation_energy_eV_per_atom": -1.178, "energy_above_hull_meV_per_atom": 91, "cohesive_energy_eV_per_atom": 2.81, "band_gap_eV": 0.41, "gap_is_direct": false, "least_direct_gap_eV": 0.44, "density_g_per_cm3": 3.1, "volume_Å3_per_atom": 31.45, "magnetic_order": "antiferromagnetic", "kind_of_order_is_decided_in_this_method": false, "net_moment_μB_per_formula_unit": 0.0, "formation_energy_with_spin_orbit_eV_per_atom": -1.173, "band_gap_with_spin_orbit_eV": 0.41, "dimensions_of_bonding": 3, "is_polar": false, "nearest_neighbours_Å": {"Sb–Cl": 2.53, "Ag–Cl": 2.73, "Rb–Cl": 3.23}, "neighbours": {"Rb": "6 Cl at 3.23 Å [RbCl₆ octahedron, angles 86 to 97°]", "Ag": "6 Cl at 2.73 Å [AgCl₆ octahedron, angles 78 to 96°]", "Sb": "6 Cl at 2.53 Å [SbCl₆ octahedron, angles 86 to 96°]", "Cl": "1 Sb at 2.53 Å, 1 Ag at 2.73 Å (Sb–Cl–Ag 98°) and 1 Rb at 3.23 Å"}, "shortest_distances_of_other_pairs_Å": {"Ag–Sb": 3.97}, "lowest_mixture_of_other_formulas": [{"formula": "RbSbCl6", "space_group": "C2/c", "share_of_atoms": 0.444, "formation_energy_eV_per_atom": -1.365, "structure_is_from": "the Materials Project"}, {"formula": "AgCl", "space_group": "Fm-3m", "share_of_atoms": 0.222, "formation_energy_eV_per_atom": -0.673, "structure_is_from": "the Materials Project"}, {"formula": "RbSb2Cl7", "space_group": "P-1", "share_of_atoms": 0.185, "formation_energy_eV_per_atom": -1.367, "structure_is_by_analogy": true}, {"formula": "Rb2SbCl5", "space_group": "P2_1/c", "share_of_atoms": 0.148, "formation_energy_eV_per_atom": -1.751, "structure_is_by_analogy": true}], "energy_above_that_mixture_meV_per_atom": 91}, "structure": {"cell": {"a": 6.876, "c": 6.913}, "sites": [["Rb", "1a", 0, 0, 0], ["Ag", "1d", "1/3", "2/3", 0.5], ["Sb", "1f", "2/3", "1/3", 0.5], ["Cl", "6l", 0.381, 0.0221, 0.713]], "relaxed_in": "r²SCAN+rVV10", "before_relaxation": {"source": "a calculated one from the Alexandria database", "space_group": "P312", "cell": {"a": 7.044, "c": 7.129}, "sites": [["Rb", "1a", 0, 0, 0], ["Ag", "1d", "1/3", "2/3", 0.5], ["Sb", "1f", "2/3", "1/3", 0.5], ["Cl", "6l", 0.3847, 0.0248, 0.7072]]}}, "notes_on_the_results": {"notes": ["Through its 6 Cl, Ag shares edges with 3 Sb. Through its 6 Cl, Sb shares edges with 3 Ag. That count leaves out Rb.", "The magnetic order is undecided, since the lowest states are too close to rank with confidence.", "The gap depends on the order: in r²SCAN+rVV10 and on the same k-points, another state, with a net moment of 1.0 μB per formula unit, has a gap that is 0.26 eV narrower.", "In r²SCAN+rVV10, a gap as narrow as this crystal's is often half the real one, or less."], "on_the_method": {"known_error": "On compounds with a large volume per atom in our tests, it missed measured formation enthalpies by 0.06 eV per atom and volumes by 1.7% on average. Its competing phases and elements may have used any of our builds. Put on one zero, their energies agreed within 0.13 meV per atom in nine of ten, but about one magnetic run in fifty ended in another state."}}, "run_times": {"relaxation_and_ground_state": ["The learned potential PET-MAD, first guess at the structure, which DFT may not use (9 atoms): 9 s on 4 vCPUs (Intel Xeon).", "r²SCAN+rVV10 single point, 5 runs (9 atoms): from 17 s (81 k-points, light settings) to 47 s (150 k-points, spin-polarised) on 4 vCPUs (Intel Xeon), summing to 2.4 min.", "r²SCAN+rVV10 single point, 5 runs (spin-polarised): from 6 s (9 atoms, 192 k-points) to 28 s (18 atoms, 48 k-points, light settings) on 16 vCPUs, summing to 93 s.", "r²SCAN+rVV10 relaxation (9 atoms, 81 k-points, spin-polarised, 7 steps): 37 s on 16 vCPUs (Intel Xeon).", "r²SCAN+rVV10 single point with band energies, 3 runs (18 atoms, spin-polarised): from 11 s (32 k-points, bands at 10 k-points) to 45 s (75 k-points, bands at 37 k-points) on 16 vCPUs (Intel Xeon), summing to 97 s.", "r²SCAN+rVV10+SOC single point with band energies (18 atoms, 32 k-points, bands at 10 k-points): 34 s on 16 vCPUs (Intel Xeon).", "Together these used 80 vCPU-minutes."]}}